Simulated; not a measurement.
{"formula": "Cu2InF8", "space_group": "C2/m", "property": "Bader charges", "method": {"name": "r²SCAN, with Bader's analysis of the density", "program": "our DFT code", "known_error": "In our tests on over 100 crystals, our DFT code's and VASP's mean charges of an element differed by 0.01 e in the median, and by about 0.3 e at most, in perchlorates, where our DFT code's match a calculation with all the electrons."}, "notes": ["A Bader charge is not an oxidation state: in a salt it's usually smaller, and in an alloy it also counts how the atoms share the space.", "Our own script averages the atoms' charges, and gives any maximum of the density on a bond between two like atoms of a non-metal or metalloid to those atoms.", "Electrons between the atoms, as in an electride, count as an atom's unless the density has a maximum there.", "The remaining notes are on the crystal's structure and ground state.", "Without a U, r²SCAN can turn an insulating oxide or halide with moments into a metal.", "r²SCAN can give a metal moments that are too large, or that the real one lacks, and can choose the wrong order."], "values": {"mean_charges_e": {"Cu": 1.63, "In": 2.24, "F": -0.69}, "mean_basin_volumes_Å3": {"Cu": 8.0, "In": 11.2, "F": 13.3}}, "structure": {"cell": {"a": 9.262, "b": 6.766, "c": 4.258, "beta": 90.99}, "sites": [["Cu", "4i", 0.3833, 0, 0.7499], ["In", "2a", 0, 0, 0], ["F", "4i", 0.1825, 0, 0.7293], ["F", "4i", 0.4093, 0, 0.2489], ["F", "8j", 0.1092, 0.2234, 0.2459]], "relaxed_in": "r²SCAN", "starting_structure": "a calculated one from the Alexandria database"}, "ground_state": {"method": "r²SCAN", "program": "our DFT code", "energy_above_hull_meV_per_atom": 41, "magnetic_order": "antiferromagnetic"}, "notes_on_the_results": {"notes": ["The remaining notes are on the crystal's structure and ground state.", "The ground state's Fermi level lies about 0.6 eV below a gap of about 0.6 eV, with 2 holes between them for every 22 atoms."]}, "run_times": {"this_property": ["Our DFT code, r²SCAN single point with Bader charges (22 atoms, 360 k-points, spin-polarised): 2.5 min on 16 vCPUs (AMD EPYC)."]}}